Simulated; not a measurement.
{"material": "amorphous HfSiO₄", "defect": "Cd in place of Si", "method": "These results are calculated by density functional theory, in the hybrid HSE06 unless a key names another functional. The film is modelled by 6 periodic cells, with no surface, which were chosen from 8 for a low energy, a wide gap and few dangling bonds. First the learned potential PET-MAD-S 1.6 quenched them from the melt at about 70 K/ps, with springs to keep hot anions from pairing. r²SCAN then aged each by keeping whichever of over 100 local disturbances lowered it, and r²SCAN+rVV10 relaxed it to zero stress. Plain r²SCAN then relaxed its atoms once more. Each site is a random Si atom of a cell. The film only relaxes about the defect, and isn't melted or annealed with it, so an impurity that was there during growth may be bonded otherwise. Our plane-wave PAW DFT code relaxed each charge at fixed volume and spin, first in r²SCAN (500 eV) from distorted starts and from the neighbouring charges' structures, and then in HSE06 (450 eV) from the best of those, at Γ. Spin–orbit coupling and zero-point motion are left out. Charged cells have Kumagai and Oba's correction, and vertical levels that of Gake et al., both in our own code, with the film's dielectric constants from perturbation theory in r²SCAN, at Γ in one to three of its cells.", "known_error": "In our tests, mostly on vacancies, H and main-group guests in oxides and nitrides, a site's thermodynamic level in HSE06 moved by 0.05 eV in VASP at the same structures (root mean square), by 0.2 in a cell four times as large, and by 0.2 with 60% more starts, which moved a mean of six sites by 0.1. Most hardly moved, and a few by 1 eV or more. Those starts moved HSE06's vertical levels by 0.4 eV, and formation energies in both HSE06 and r²SCAN by 0.2, apart from two sites in Si₃N₄. Where we compared them, HSE06's gaps of such cells lay from about 1.5 eV under measured ones (SiO₂ and AlN) to about 1 over (Nb₂O₅), so whether a level near an edge is in a real film's gap isn't settled.", "check_against_measurements": "In HSE06, eleven vertical levels in amorphous oxides were 0.9 eV from measured absorption, photoemission and detrapping energies (root mean square), which misses our bar of 0.6, though an absorption also has the attraction that these leave out. The error in a change was 1.2 eV, against 2.1 for predicting none. HSE06's thermodynamic levels in two silicate glasses failed against redox potentials in melts: under 80% of pairs were in order, and changes were worse than predicting none. A melt compensates each charge and these cells don't, and the errors follow the defect's charge, by about 1 eV for each unit.", "definitions": "A level is the Fermi level at which two relaxed charges are equal in energy, whatever barrier lies between them. A vertical level keeps the atoms of its first charge, and has no attraction between electron and hole. Each method's edges are its own highest filled and lowest empty levels of the same cell with nothing added. They can be tail states, and they and the film's own traps can lie on the miscoordinated atoms that a fast quench leaves. U is the level at which a charge gains an electron less that at which it loses one. It is given only at sites where every carrier is on or beside the defect, and the spin on the Cd changes in both steps with no bond between anions made or broken, so its mean needn't be the difference of the mean levels. A carrier counts as spread if under about half of it lies in a sphere of 15 atoms' volume. So small a cell can't hold a shallow, hydrogen-like state. A state with no unpaired electron is spin-restricted. Each method has its own state of each charge, which is the lowest that it found, except that one with a spread carrier has to be 0.7 eV lower to count, and one with a carrier trapped elsewhere 0.5 eV. Charges that weren't tried can be lower, as the film itself can trap further carriers. A bond is any contact within 0.45 Å of the covalent radii's sum that no third atom bridges at over 80°. Formation energies have the Fermi level at the method's own valence edge, and exchange atoms with hcp Cd and Si. They leave out what the glass itself gained, where undoing the defect shows a gain. If the Cd held all the change, its formal valence would be the charge plus 4. An atom's spin or share is that in its Voronoi cell.", "charges_tried": ["0", "−1", "−2"], "site": "4 of 6", "place_angstrom": [0.49, 3.26, 6.1], "bonds_of_the_Si_that_was_there_in_r2scan": "O at 1.60, O at 1.61, O at 1.62, O at 1.64 Å", "the_host_cells_atoms_by_number_of_bonds_in_r2scan": {"Hf": {"5": 4, "6": 9, "7": 5}, "O": {"2": 37, "3": 33, "4": 2}, "Si": {"4": 18}}, "structure_before_relaxing_made_from_the_r2scan_host": {"lattice_angstrom": [[11.671, 0.136, -0.065], [0.136, 11.793, 0.113], [-0.066, 0.114, 11.023]], "positions_angstrom": {"Hf1": [11.41, 11.2, 8.56], "Hf2": [4.65, 9.94, 5.41], "Hf3": [6.62, 8.73, 2.95], "Hf4": [5.67, 0.86, 3.98], "Hf5": [9.27, 8.8, 1.05], "Hf6": [10.23, 3.2, 1.16], "Hf7": [3.83, 8.27, 1.97], "Hf8": [5.29, 6.45, 5.55], "Hf9": [5.61, 5.52, 9.22], "Hf10": [6.31, 8.98, 8.08], "Hf11": [10.28, 2.3, 8.36], "Hf12": [6.39, 11.01, 0.47], "Hf13": [8.24, 10.66, 5.15], "Hf14": [5.71, 2.35, 0.66], "Hf15": [7.97, 11.83, 8.65], "Hf16": [9.15, 7.39, 5.7], "Hf17": [7.79, 4.68, 6.71], "Hf18": [9.25, 2.15, 4.93], "O19": [7.54, 10.64, 6.95], "O20": [0.67, 1.09, 8.43], "O21": [11.48, 3.58, 7.49], "O22": [1.17, 6.86, 9.68], "O23": [1.81, 2.32, 6.34], "O24": [0.93, 4.69, 5.54], "O25": [10.71, 7.82, 8.32], "O26": [3.38, 10.98, 4.02], "O27": [9.76, 3.53, 10.1], "O28": [8.96, 8.13, 10.3], "O29": [9.8, 1.26, 1.34], "O30": [9.29, 5.88, 3.7], "O31": [0.27, 10.84, 6.74], "O32": [4.72, 10.29, 7.57], "O33": [9.98, 5.2, 1.3], "O34": [6.14, 0.87, 2.03], "O35": [3.28, 0.73, 7.89], "O36": [2.2, 9.01, 2.75], "O37": [5.1, 0.8, 10.74], "O38": [0.75, 9.47, 9.25], "O39": [7.55, 3.04, 0.27], "O40": [1.28, 7.79, 7.23], "O41": [2.63, 3.85, 2.88], "O42": [7.49, 4.55, 8.91], "O43": [5.82, 8.44, 6.19], "O44": [0.48, 3.04, 1.47], "O45": [7.77, 3.82, 4.8], "O46": [8.24, 8.19, 7.69], "O47": [6.71, 10.28, 9.63], "O48": [8.19, 11.91, 10.83], "O49": [2.85, 3.02, 0.34], "O50": [10.01, 11.86, 4.85], "O51": [3.21, 7.4, 0.32], "O52": [4.95, 3.49, 9.88], "O53": [6.02, 0.78, 8.04], "O54": [11.15, 2.63, 5.03], "O55": [9.58, 10.19, 8.83], "O56": [1.72, 5.28, 0.78], "O57": [2.62, 9.2, 5.48], "O58": [9.0, 2.96, 6.75], "O59": [11.02, 7.04, 5.2], "O60": [4.76, 8.36, 3.94], "O61": [8.16, 2.05, 8.95], "O62": [5.77, 5.23, 7.15], "O63": [3.35, 5.34, 9.81], "O64": [4.64, 2.51, 4.15], "O65": [10.49, 0.72, 9.95], "O66": [5.55, 7.44, 8.97], "O67": [5.17, 9.63, 1.46], "O68": [9.67, 0.57, 7.51], "O69": [6.45, 5.68, 0.0], "O70": [5.45, 6.95, 2.13], "O71": [7.2, 4.95, 2.42], "O72": [1.85, 6.92, 4.72], "O73": [10.32, 10.45, 0.78], "O74": [4.59, 5.15, 4.21], "O75": [0.56, 10.4, 4.23], "O76": [7.75, 9.99, 1.79], "O77": [9.26, 3.27, 3.03], "O78": [0.17, 5.55, 3.18], "O79": [9.28, 5.81, 6.89], "O80": [6.27, 10.54, 4.17], "O81": [7.31, 6.32, 5.37], "O82": [7.77, 7.42, 1.72], "O83": [2.49, 3.04, 8.75], "O84": [10.49, 7.73, 2.14], "O85": [10.0, 9.55, 5.61], "O86": [8.04, 8.71, 4.37], "O87": [7.51, 0.94, 4.7], "O88": [4.97, 3.69, 1.9], "O89": [4.8, 0.22, 5.76], "O90": [3.67, 6.99, 6.59], "Si91": [9.37, 8.56, 8.81], "Si92": [6.72, 6.18, 1.47], "Si93": [3.33, 3.66, 9.94], "Si94": [0.61, 7.98, 8.66], "Si95": [10.43, 6.18, 2.49], "Si96": [9.82, 11.92, 0.34], "Si97": [11.12, 10.73, 5.34], "Si98": [4.7, 0.16, 7.4], "Si99": [4.22, 3.85, 3.33], "Si100": [2.11, 9.98, 4.02], "Si101": [2.05, 1.76, 7.84], "Si102": [0.53, 5.99, 4.7], "Si103": [2.3, 6.34, 10.68], "Si104": [8.12, 3.38, 9.85], "Si105": [1.89, 3.8, 1.45], "Si106": [8.33, 4.56, 3.47], "Si107": [2.34, 7.66, 6.06], "Cd108": [0.49, 3.26, 6.1]}}, "gap_in_hse06_ev": 5.93, "gap_in_r2scan_ev": 4.77, "levels": [{"charges": "0/−1", "above_valence_edge_in_hse06_ev": 2.52, "below_conduction_edge_in_hse06_ev": 3.42, "above_valence_edge_in_r2scan_ev": 1.52, "notes_on_hse06": ["Here the spin changes on the atoms beside the Cd, and hardly on the Cd itself."]}, {"charges": "−1/−2", "above_valence_edge_in_hse06_ev": 2.21, "below_conduction_edge_in_hse06_ev": 3.72, "above_valence_edge_in_r2scan_ev": 1.49, "notes_on_hse06": ["Here the spin changes on the atoms beside the Cd, and hardly on the Cd itself."]}, {"charges": "0/−2", "above_valence_edge_in_hse06_ev": 2.36, "below_conduction_edge_in_hse06_ev": 3.57, "above_valence_edge_in_r2scan_ev": 1.51}], "vertical_levels": [{"from_charge": "−1", "to_charge": "−2", "above_valence_edge_in_hse06_ev": 4.13, "below_conduction_edge_in_hse06_ev": 1.8}, {"from_charge": "−2", "to_charge": "−1", "above_valence_edge_in_hse06_ev": 0.79, "below_conduction_edge_in_hse06_ev": 5.15}], "states_in_hse06": [{"charge": "0", "unpaired_electrons": 0, "carriers": "on or beside the defect", "lowest_of_the_charges_tried_at_fermi_levels": "below 2.36 eV", "formation_energy_in_r2scan_ev": 8.93, "bonds_of_the_added_Cd": "O at 2.00, O at 2.11, O at 2.30 Å", "new_bonds_between_anions": ["O21–O24 at 1.44 Å"], "other_minima": [{"uncorrected_energy_over_this_in_hse06_ev": 0.1, "unpaired_electrons": 0}, {"uncorrected_energy_over_this_in_hse06_ev": 0.29, "unpaired_electrons": 0}], "unpaired_electrons_tried_in_either_method": [0, 2], "starts": {"HSE06": 3, "r²SCAN": 34}, "largest_force_ev_per_angstrom": 0.04, "relaxed_positions_of_atoms_that_moved_over_0.15_angstrom": {"Hf1": [11.49, 11.27, 8.38], "Hf4": [5.96, 1.26, 4.28], "Hf5": [9.42, 8.75, 1.15], "Hf6": [10.46, 2.81, 2.04], "Hf7": [3.9, 8.37, 1.84], "Hf8": [5.17, 6.32, 5.72], "Hf11": [10.31, 2.42, 8.2], "Hf12": [6.58, 10.92, 0.3], "Hf14": [5.9, 2.53, 0.8], "Hf16": [8.98, 7.42, 5.89], "Hf18": [9.66, 1.94, 5.16], "O20": [0.65, 1.27, 8.14], "O21": [11.35, 3.09, 6.39], "O23": [2.41, 2.2, 6.22], "O24": [-0.89, 3.97, 5.61], "O26": [2.77, 10.2, 4.92], "O27": [9.87, 3.73, 9.65], "O28": [8.96, 8.33, 10.36], "O29": [9.84, 1.19, 1.19], "O30": [9.11, 5.72, 3.84], "O31": [0.32, 10.75, 6.59], "O33": [10.03, 4.75, 1.59], "O34": [6.38, 1.48, 2.42], "O35": [3.31, 0.71, 8.12], "O36": [2.22, 9.05, 2.56], "O37": [5.39, 0.87, 11.06], "O39": [7.71, 3.09, 0.22], "O43": [5.49, 8.39, 6.16], "O44": [0.62, 2.88, 1.48], "O45": [7.13, 4.01, 4.91], "O47": [6.69, 10.31, 9.48], "O48": [8.33, 11.8, 10.65], "O50": [10.09, 11.63, 4.75], "O54": [11.19, 2.08, 3.78], "O55": [9.63, 10.3, 8.7], "O57": [1.99, 7.69, 4.78], "O59": [10.83, 6.95, 5.37], "O60": [4.75, 8.8, 3.72], "O62": [5.66, 5.1, 7.25], "O64": [4.56, 2.66, 4.21], "O65": [10.59, 0.72, 9.78], "O67": [5.29, 9.65, 1.25], "O68": [9.71, 0.68, 7.25], "O70": [5.49, 7.05, 2.23], "O72": [1.3, 5.44, 5.94], "O74": [4.41, 5.31, 4.18], "O75": [0.26, 9.65, 4.19], "O77": [8.92, 3.09, 3.48], "O78": [-0.01, 5.24, 3.57], "O79": [9.16, 5.85, 7.07], "O80": [6.31, 10.86, 4.17], "O81": [7.19, 6.46, 5.62], "O84": [10.48, 7.39, 2.13], "O85": [9.85, 9.45, 5.83], "O87": [7.79, 1.03, 5.03], "O88": [4.86, 3.88, 1.87], "O89": [4.7, 0.35, 5.74], "O90": [3.49, 6.62, 6.69], "Si95": [10.34, 5.89, 2.67], "Si96": [9.95, 11.85, 0.17], "Si97": [11.07, 10.41, 5.32], "Si100": [1.81, 9.16, 4.12], "Si101": [2.17, 1.81, 7.71], "Si102": [-0.12, 5.42, 5.19], "Si104": [8.29, 3.43, 9.81], "Si106": [8.04, 4.46, 3.67], "Si107": [2.02, 6.89, 6.19], "Cd108": [1.46, 2.49, 4.49]}}, {"charge": "−1", "unpaired_electrons": 1, "carriers": "on or beside the defect", "formation_energy_in_r2scan_ev": 10.45, "correction_included_in_hse06_ev": 0.01, "bonds_of_the_added_Cd": "O at 2.02, O at 2.10, O at 2.43, O at 2.46 Å", "atoms_with_most_spin": [{"atom": "O21", "spin": 0.75, "from_the_added_atom_angstrom": 2.4, "bonds": "Hf at 2.13, Hf at 2.17, Cd at 2.43 Å"}, {"atom": "O24", "spin": 0.2, "from_the_added_atom_angstrom": 2.8, "bonds": "Si at 1.61, Hf at 2.17 Å"}], "other_minima": [{"uncorrected_energy_over_this_in_hse06_ev": 0.09, "unpaired_electrons": 1}, {"uncorrected_energy_over_this_in_hse06_ev": 0.26, "unpaired_electrons": 1}], "unpaired_electrons_tried_in_either_method": [1], "starts": {"HSE06": 4, "r²SCAN": 20}, "largest_force_ev_per_angstrom": 0.036, "relaxed_positions_of_atoms_that_moved_over_0.15_angstrom": {"Hf4": [5.91, 1.08, 4.08], "Hf6": [10.61, 2.81, 1.8], "Hf7": [3.85, 8.42, 1.89], "Hf8": [5.21, 6.4, 5.67], "Hf11": [10.26, 2.25, 8.2], "Hf16": [8.94, 7.55, 5.89], "Hf18": [9.53, 2.36, 4.94], "O20": [0.68, 1.16, 8.25], "O21": [11.21, 2.44, 6.31], "O22": [1.12, 6.83, 9.83], "O23": [2.36, 2.26, 6.26], "O24": [-1.11, 4.11, 5.27], "O25": [10.66, 7.8, 8.48], "O26": [2.76, 10.18, 4.98], "O27": [9.87, 3.59, 9.71], "O29": [9.84, 1.12, 1.23], "O30": [9.26, 5.79, 3.4], "O33": [10.39, 4.77, 1.29], "O34": [6.16, 1.07, 2.11], "O35": [3.32, 0.74, 8.08], "O36": [2.19, 9.13, 2.62], "O37": [5.27, 0.89, 10.74], "O40": [1.28, 7.69, 7.36], "O41": [2.69, 3.67, 2.94], "O43": [5.54, 8.38, 6.24], "O44": [0.85, 2.71, 1.36], "O46": [8.15, 8.26, 7.82], "O48": [8.28, 11.8, 10.74], "O49": [3.13, 2.96, 0.29], "O54": [11.16, 2.23, 3.61], "O56": [1.87, 5.15, 0.85], "O57": [1.82, 7.74, 4.79], "O59": [10.69, 7.04, 5.2], "O60": [4.72, 8.66, 3.81], "O64": [4.82, 2.69, 4.22], "O65": [10.6, 0.66, 9.86], "O67": [5.2, 9.77, 1.38], "O70": [5.44, 7.12, 2.14], "O71": [7.05, 5.04, 2.47], "O72": [1.1, 5.45, 5.86], "O73": [10.41, 10.35, 0.7], "O74": [4.53, 5.3, 4.14], "O75": [0.23, 9.83, 4.22], "O77": [8.92, 3.14, 2.98], "O78": [0.15, 5.44, 3.42], "O79": [9.17, 5.97, 7.07], "O80": [6.27, 10.75, 4.18], "O84": [10.63, 7.44, 1.83], "O85": [9.85, 9.57, 5.87], "O86": [7.97, 8.86, 4.42], "O87": [7.7, 1.09, 4.83], "O89": [4.69, 0.32, 5.68], "O90": [3.42, 6.53, 6.5], "Si95": [10.56, 5.93, 2.37], "Si96": [9.92, 11.81, 0.22], "Si97": [11.05, 10.59, 5.38], "Si100": [1.73, 9.23, 4.16], "Si102": [-0.29, 5.48, 5.01], "Si104": [8.27, 3.4, 9.8], "Si105": [2.11, 3.64, 1.4], "Si107": [1.91, 6.84, 6.14], "Cd108": [1.21, 2.75, 4.68]}}, {"charge": "−2", "unpaired_electrons": 0, "lowest_of_the_charges_tried_at_fermi_levels": "above 2.36 eV", "formation_energy_in_r2scan_ev": 11.94, "correction_included_in_hse06_ev": 0.41, "bonds_of_the_added_Cd": "O at 2.06, O at 2.12, O at 2.24, O at 2.32 Å", "other_minima": [{"uncorrected_energy_over_this_in_hse06_ev": 0.12, "unpaired_electrons": 0}], "unpaired_electrons_tried_in_either_method": [0], "starts": {"HSE06": 3, "r²SCAN": 14}, "largest_force_ev_per_angstrom": 0.032, "relaxed_positions_of_atoms_that_moved_over_0.15_angstrom": {"Hf2": [4.58, 10.14, 5.31], "Hf3": [6.6, 8.89, 2.94], "Hf4": [5.94, 1.21, 4.24], "Hf6": [10.45, 2.93, 1.97], "Hf8": [5.23, 6.33, 5.68], "Hf10": [6.25, 8.97, 7.92], "Hf11": [10.29, 2.31, 8.08], "Hf12": [6.47, 10.92, 0.29], "Hf14": [5.94, 2.52, 0.79], "Hf18": [9.72, 1.96, 5.05], "O21": [11.17, 2.34, 6.31], "O23": [2.37, 1.9, 6.3], "O24": [0.64, 4.81, 5.89], "O26": [3.09, 11.01, 4.16], "O27": [9.91, 3.71, 9.55], "O30": [9.1, 5.83, 3.81], "O33": [9.95, 4.87, 1.54], "O34": [6.39, 1.42, 2.37], "O35": [3.39, 0.64, 8.27], "O37": [5.32, 0.89, 11.04], "O39": [7.73, 3.12, 0.16], "O43": [5.56, 8.45, 6.08], "O44": [0.59, 3.0, 1.33], "O45": [7.12, 4.15, 4.88], "O50": [10.13, 11.68, 4.78], "O54": [11.2, 2.3, 3.67], "O57": [2.68, 9.06, 5.47], "O58": [8.88, 3.07, 6.63], "O59": [10.91, 7.2, 5.09], "O60": [4.72, 8.77, 3.73], "O62": [5.68, 5.11, 7.2], "O64": [4.63, 2.67, 4.22], "O67": [5.19, 9.67, 1.27], "O69": [6.37, 5.81, 0.03], "O74": [4.44, 5.3, 4.17], "O75": [0.45, 9.97, 4.27], "O77": [8.91, 3.2, 3.44], "O78": [0.04, 5.4, 3.37], "O80": [6.3, 10.81, 4.18], "O81": [7.23, 6.55, 5.61], "O84": [10.41, 7.5, 2.09], "O85": [9.91, 9.51, 5.83], "O87": [7.76, 1.01, 5.0], "O88": [4.91, 3.84, 1.88], "O89": [4.78, 0.37, 5.81], "O90": [3.56, 6.8, 6.65], "Si95": [10.31, 5.99, 2.62], "Si97": [11.12, 10.52, 5.4], "Si100": [2.04, 9.8, 4.06], "Si101": [2.18, 1.67, 7.83], "Si102": [0.38, 5.97, 4.87], "Si104": [8.33, 3.44, 9.74], "Si106": [8.04, 4.55, 3.64], "Cd108": [1.2, 2.97, 4.99]}}]}